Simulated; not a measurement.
{"formula": "BaAl4Se7", "space_group": "Pc", "property": "surface energy and band edges", "of": {"face": "(1 0 0)", "terminations": ["0.5 Ba (out of BaSe), with Se at 1.45 Å beneath it as cut", "Ba0.5Se (out of BaSe), with Al at 0.47 Å beneath it as cut"]}, "method": {"name": "r²SCAN+rVV10 on a slab", "program": "dft"}, "notes": ["The cut shares one plane's atoms unevenly between the two sides, and a face that ends in a whole plane can have very different values.", "The slab's two sides differ, so its energy and stress are their means, and any pair of numbers is in the order of the terminations.", "The slab is bare and stoichiometric. A learned potential (PET-OMat) chose its cut.", "The remaining notes are on the crystal's structure and ground state.", "The gap in r²SCAN+rVV10 is typically 20 to 30% too narrow, by our tests."], "caution": "Some of these results are doubtful; see the notes after them.", "values": {"mean_surface_energy_J_per_m2": null, "ionisation_energy_eV": null, "electron_affinity_eV": null}, "structure": {"cell": {"a": 7.652, "b": 6.523, "c": 14.704, "beta": 121.17}, "sites": [["Ba", "2a", 0, 0.1444, 0], ["Al", "2a", 0.0739, 0.3452, 0.3184], ["Al", "2a", 0.3296, 0.1345, 0.8209], ["Al", "2a", 0.559, 0.338, 0.3051], ["Al", "2a", 0.5652, 0.4882, 0.0445], ["Se", "2a", 0.0025, -0.0003, 0.2673], ["Se", "2a", 0.2393, 0.394, 0.5025], ["Se", "2a", 0.2402, 0.4791, 0.739], ["Se", "2a", 0.4703, 0.0125, 0.2253], ["Se", "2a", 0.5596, 0.1358, 0.0061], ["Se", "2a", 0.7481, 0.4745, 0.7401], ["Se", "2a", 0.7788, 0.3522, 0.4913]], "relaxed_in": "r²SCAN+rVV10", "starting_structure": "a measured one from the Crystallography Open Database", "slab": {"atoms": 72, "thickness_A": 19.6, "surface_cell": {"a": 6.52, "b": 14.7, "gamma": 90.0}}}, "ground_state": {"method": "r²SCAN+rVV10", "program": "dft", "energy_above_hull_meV_per_atom": 14, "magnetic_order": "none"}, "notes_on_the_results": {"notes": ["As cut, the slab has an electric field inside, from a polar cut or from charge that passes between its sides, and it wasn't relaxed. Another termination of this face needn't have one. Such a field tilts a slab's levels, and makes its energy depend on its thickness. So its figures are unreliable, and none is given as a value.", "The cut breaks 8.3 Ba–Se (3.42 to 3.92 Å) and 2.1 Al–Se (2.44 Å) bonds per nm², besides 4.2 Ba–Se (3.95 to 4.24 Å) contacts, for the two new faces together."], "on_the_method": {"known_error": "None applies, since it gives no value."}}, "run_times": {"this_property": ["The learned potential PET-OMat, first guess at the structure, which DFT may not use (24 atoms): 13 s on 4 vCPUs (AMD EPYC).", "The learned potential PET-OMat, screening and relaxations of candidate slabs, 7 runs: from 85 s (at most 128 atoms, 1 face) to 4.5 min (at most 128 atoms, 12 faces) on 16 vCPUs, summing to 18 min.", "r²SCAN+rVV10 single point, 35 runs: from 13 s (24 atoms, 24 k-points) to 14 min (144 atoms, 16 k-points, cell with vacuum) on 16 vCPUs (AMD EPYC), summing to 79 min.", "r²SCAN+rVV10 relaxation in a fixed cell, 6 runs (cell with vacuum): from 53 s (48 atoms, 6 k-points, 6 steps) to 4.2 min (72 atoms, 15 k-points, 6 steps) on 16 vCPUs (AMD EPYC), summing to 11 min.", "r²SCAN+rVV10 single point with band energies, 2 runs (72 atoms, bands at 17 k-points, cell with vacuum): 3.2 min (6 k-points) and 6.0 min (32 k-points) on 16 vCPUs (AMD EPYC).", "r²SCAN+rVV10 single point with band energies (24 atoms, 18 k-points, bands at 1 k-point): 26 s on 4 vCPUs (AMD EPYC).", "HSE06 single point with band energies (24 atoms, 18 k-points, bands at 2 k-points): 67 s on 32 vCPUs (AMD EPYC).", "HSE06 single point, 2 runs (48 atoms, cell with vacuum): 69 s (2 k-points) and 6.1 min (6 k-points) on 16 vCPUs (AMD EPYC).", "Together these used 34 vCPU-hours.", "These runs were for 9 cuts of its faces together."]}}